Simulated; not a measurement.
{"formula": "Cs2KNp3O12", "space_group": "R-3m", "property": "orbital make-up of the electronic states", "method": {"name": "r²SCAN, with Löwdin's projections of the states", "program": "our DFT code", "known_error": "In our tests on 61 crystals, our DFT code and VASP agreed within 0.05 eV on a centre and 1 point on a share nine times in ten, but another choice of orbitals often changes a share by 10 to 60% of itself, and typically moves a centre by 0.1 eV, or by 0.3 for an early metal's d and 0.7 for a metal's p."}, "notes": ["Our DFT code projects the states on free atoms' orbitals, made orthogonal by Löwdin's method, and our own script averages over energy, so counts and shares are approximate.", "A shell's centre is the mean energy of the middle 80% of its filled states, over all its element's atoms, and its marks are the means around their 10% and 90% points. Its count includes its share of the bonds, so a formally empty shell has one too.", "What a shell has below the lowest energy that is counted, as in the 2s bands of N, O and F, is left out, so its count can be short.", "Energies are from the valence-band top, and states are counted down to −12 eV, or −17 for Cs 5p and K 3p. A shell may have gaps between its marks, so its centre is a mean and needn't be a level. Weight in a distant band can pull a mark far out, and the centre too.", "In reality the 5f states of Np are much changed by spin–orbit coupling and by correlation, which are left out, so their figures are only a rough guide.", "The shares of the highest filled and the lowest empty state are means over any states that are degenerate with them. Those within 0.3 eV can differ, since a flatter band nearby can outweigh that state.", "The rest of the states lies in shells that aren't named, such as most elements' outer s, or in no orbital, as between the atoms. Most metals' empty p shells aren't projected on, so their neighbours' counts and shares take in part of that weight.", "The empty d shell of Cs isn't projected on, so the other atoms' shares take in part of that weight.", "The d shell of Np is wide enough to take in part of the neighbours' states, so its weight in the filled states can be too high.", "These states are calculated without spin–orbit coupling, which would split Cs 5p.", "The remaining notes are on the crystal's structure and ground state.", "Where empty 5f levels set the gap, that in r²SCAN can be far narrower than a hybrid functional's, and we haven't tested it against measurement.", "With spin–orbit coupling a gap in r²SCAN is usually too narrow, so it needn't be nearer the real one than the gap without."], "values": {"filled_shells": {"Cs 5p": {"electrons_per_atom": 5.9, "centre_eV": -6.52, "lower_mark_eV": -6.8, "upper_mark_eV": -5.9}, "K 3p": {"electrons_per_atom": 6.0, "centre_eV": -11.81, "lower_mark_eV": -12.0, "upper_mark_eV": -11.7}, "Np 6d": {"electrons_per_atom": 1.7, "centre_eV": -3.48, "lower_mark_eV": -4.2, "upper_mark_eV": -2.4}, "Np 5f": {"electrons_per_atom": 3.5, "centre_eV": -2.21, "lower_mark_eV": -3.3, "upper_mark_eV": -0.6}, "O 2p": {"electrons_per_atom": 4.4, "centre_eV": -2.35, "lower_mark_eV": -3.9, "upper_mark_eV": -0.5}}, "shares_within_0.3_eV_of_the_valence_band_top_percent": {"O 2p": 75, "Np 5f": 16, "the rest": 8}, "shares_within_0.3_eV_of_the_conduction_band_bottom_percent": {"Np 5f": 99, "O 2p": 1}, "shares_of_the_highest_filled_state_percent": {"O 2p": 72, "Np 5f": 18, "the rest": 10}, "shares_of_the_lowest_empty_state_percent": {"Np 5f": 99}}, "structure": {"cell": {"a": 8.043, "c": 18.172}, "sites": [["Cs", "6c", 0, 0, 0.393], ["K", "3a", 0, 0, 0], ["Np", "9d", 0.5, 0, 0.5], ["O", "18h", 0.1268, 0.8732, 0.1518], ["O", "18h", 0.147, 0.853, 0.7346]], "relaxed_in": "r²SCAN", "starting_structure": "a calculated one from the Alexandria database"}, "ground_state": {"method": "r²SCAN", "program": "our DFT code", "energy_above_hull_meV_per_atom": 27, "magnetic_order": "none"}, "notes_on_the_results": {"notes": ["The highest energy at which Cs 5p holds most of the states is −6.18 eV, and the next band begins 1.80 eV above that. The highest energy at which K 3p holds most of the states is −11.68 eV, and the next band begins 4.70 eV above that."]}, "run_times": {"this_property": ["Our DFT code, r²SCAN single point with density of states (18 atoms, 4×4×4 k-mesh, 9×9×9 k-mesh for the density of states): 33 s on 16 vCPUs (Intel Xeon)."]}}